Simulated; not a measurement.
{"film": "amorphous LaAlO₃", "guest": "Al", "charge": "+3", "method": "Plane-wave PAW DFT in our DFT code, at Γ, in fixed periodic cells with one added atom of the guest. Many starts were proposed by a learned potential, and r²SCAN found every structure here, with a cutoff of 330 eV, coarse grids and a held total spin. Energies are single points at those structures, with a free spin and the program's search for lower electronic states, in r²SCAN, r²SCAN+rVV10 and PBEsol at 570 eV, and in HSE06 and DD-PBE0 at 510 eV. (The cutoffs are smooth, and the program's warnings quote their upper ends, 10% higher.) Another method may prefer another site, spin or path than r²SCAN's. DD-PBE0 is PBE0 with 1/ε∞ of exact exchange, here 0.29. A full shell with a wide gap was tested for a magnetic state only in r²SCAN. There is no spin–orbit coupling, and no thermal or zero-point term. A cell's highest filled and lowest empty Kohn–Sham levels are given where they lie at the guest, shifted for its images, which can put them outside the gap.", "cells": "The film is modelled by 6 periodic cells, with no surface, which were chosen from 8 for a low energy and a wide gap. First the learned potential PET-MAD-S 1.6 quenched them from the melt at a median rate of about 60 K/ps, with springs to keep hot anions from pairing. r²SCAN, in an earlier build of our DFT code, then aged each by keeping whichever of over 100 local disturbances lowered it, and r²SCAN+rVV10 relaxed it to zero stress. This record uses 2 of them.", "check_against_measurements": "This film and charge haven't been checked. In the method's main check, which it missed, singly charged ions' barriers in SiO₂ and As₂Se₃ were about a quarter too low. Six looser comparisons were from 56% too low to 31% too high, and four disputed or doubtful measurements were missed by factors of 2 to 9.", "known_errors": "Cells' barriers scatter by a median 21% of their mean. A missed chain leaves a barrier too high, and a missed site too low. Searched twice as hard from another seed, 11 barriers under 2.8 eV moved by a mean of 7% (37% at worst). Higher ones are usually too high: 11 moved by a mean of 12% (39% at worst), mostly downwards. The RPA, at r²SCAN's structures, differed from 113 full shells' barriers by a mean of 4%, and VASP's r²SCAN from 14 barriers by 1%. In cells four times as large, 9 barriers at charge +1 moved by a mean of 1.4%, and 3 other saddles weren't found again. Real films have rarer and deeper traps, and other defects, than a few small cells do.", "film_alone": {"atoms_in_a_cell": {"Al": 21, "La": 21, "O": 63}, "density_g_per_cm3": 4.99, "r²SCAN_permittivity_at_Γ_as_a_median_of_three_cells": {"static": 16.14, "optical": 3.48}, "gap_at_Γ_eV": {"r²SCAN": 4.15, "r²SCAN+rVV10": 4.06, "PBEsol": 3.61, "HSE06": 5.2, "DD-PBE0": 6.3}}, "definitions": "A cell's barrier is the highest top on the lowest chain of hops found that takes the guest from its lowest site to a site at least 10 Å away, and counts from the lowest site. The search, in r²SCAN, pulled the guest from the low sites in many directions, ran elastic bands between some of them, converged the saddles that mattered, and relaxed to both sides of each. The other methods were run only at the first site and r²SCAN's one or two highest tops, so they can miss their own highest. It's that atom's own barrier, with no field and no other defect. The charge is the whole cell's, and the barrier has no correction for its images. The film's strain energy is that of its atoms as they stand, with the guest taken away, over the untouched film. Its lasting change compares the last site with the first, each emptied and relaxed. Two of the film's atoms count as bonded up to 0.33 Å over their covalent radii's sum, unless both are Si, Ge, B or P and they share two or more N, O or C neighbours. A bond is listed as broken or made only if their distance also changes by over 0.5 Å, and a metal's contacts with metals, Si or Ge aren't listed.", "this_charge's_mean_energy_over_the_stablest_at_mid-gap_eV": {"r²SCAN": 0.0, "HSE06": 0.0}, "mean_barrier_eV": {"r²SCAN": 3.95, "r²SCAN+rVV10": 3.93, "PBEsol": 3.48, "HSE06": 3.93, "DD-PBE0": 3.99}, "methods_spread_percent_of_r²SCAN's": 13, "methods_agree_on_the_cells'_order": true, "rates": {"about": "log₁₀ of the rate a second of such a move, from each method's mean barrier, with an assumed prefactor of 10¹³ a second, no field, and the film and the charge unchanged. An error of 0.2 eV is 1.5 powers of ten at 400 °C.", "100 °C": {"r²SCAN": -40.3, "r²SCAN+rVV10": -40.1, "PBEsol": -34.0, "HSE06": -40.1, "DD-PBE0": -40.9, "r²SCAN's_slowest_and_fastest_cells": [-43.6, -37.2]}, "400 °C": {"r²SCAN": -16.6, "r²SCAN+rVV10": -16.4, "PBEsol": -13.1, "HSE06": -16.4, "DD-PBE0": -16.9, "r²SCAN's_slowest_and_fastest_cells": [-18.4, -14.8]}}, "by_cell": {"cell 1": {"search": "11 paths that a learned potential proposed, 165 pulls and 8 bands met 183 sites and 50 converged saddles, in 11,293 force calls, of which the last 4,724 gained little or nothing.", "barrier_eV": {"r²SCAN": 3.72, "r²SCAN+rVV10": 3.72, "PBEsol": 2.96, "HSE06": 3.55, "DD-PBE0": 3.62, "RPA on r²SCAN's orbitals, at Γ only, with a screening cutoff of 400 eV": 3.95}, "r²SCAN": {"lowest_site": {"film's_bonds_changed": {"broken": {"Al–O": 3, "La–O": 18}, "made": {"La–O": 21}}, "neighbours_Å": "O 1.71, O 1.71, O 1.76, O 1.84", "guest's_Bader_charge_e": 2.57, "cell's_moment_μB": 0, "film's_strain_energy_eV": 6.98, "atoms_within_3.6_Å_of_the_guest_xyz": "O -1.05 -0.66 -1.18; O 0.79 1.36 -0.68; O -0.33 0.32 1.70; O 1.37 -1.12 0.52; Al 1.30 -0.27 2.11; Al -2.09 -2.02 -0.83; Al 0.21 2.58 -1.78; O 2.39 1.05 1.83; O 2.38 -0.37 -2.28; La 3.26 0.60 -0.47; La 0.25 -0.19 -3.39; Al 2.34 -2.50 -0.06; La -2.65 0.05 2.29; O -1.32 2.20 -2.46; O -2.87 -1.98 0.77"}, "highest_top": {"distance_from_the_lowest_site_Å": 2.4, "film's_bonds_changed_since_then": {"broken": {"Al–O": 2, "La–O": 21}, "made": {"Al–O": 5, "La–O": 15}}, "neighbours_Å": "O 1.79, O 1.83, O 1.89, O 1.92, O 2.00", "guest's_Bader_charge_e": 2.56, "cell's_moment_μB": 0, "film's_strain_energy_eV": 10.45, "atoms_within_3.6_Å_of_the_guest_xyz": "O -1.30 -0.65 1.04; O 0.80 -1.54 -0.58; O 0.89 0.90 1.41; O -1.24 0.29 -1.44; O 1.18 1.05 -1.23; Al 1.63 -0.54 -1.77; La -0.86 2.54 -1.26; O -1.87 2.21 0.71; La -0.14 -2.61 1.78; La -0.95 0.86 2.96; La -3.26 -0.02 -0.41; Al 2.52 1.30 2.01"}, "hops": [{"top_eV": 1.98, "neighbours_at_the_top_Å": "O 1.71, O 1.74, O 1.75, O 2.23", "next_site_eV": 0.1, "neighbours_there_Å": "O 1.77, O 1.79, O 1.81, O 1.81", "guest_moves_Å": 1.9, "film's_largest_move_Å": 3.0, "lesser_sites_passed": 2}, {"top_eV": 3.72, "neighbours_at_the_top_Å": "O 1.79, O 1.83, O 1.89, O 1.92, O 2.00", "next_site_eV": 1.18, "neighbours_there_Å": "O 1.75, O 1.77, O 1.78, O 1.79", "guest_moves_Å": 2.4, "film's_largest_move_Å": 3.6, "lesser_sites_passed": 6}, {"top_eV": 3.05, "neighbours_at_the_top_Å": "O 1.73, O 1.76, O 1.77, O 2.19, O 2.36", "next_site_eV": 1.33, "neighbours_there_Å": "O 1.74, O 1.78, O 1.81, O 1.83", "guest_moves_Å": 1.7, "film's_largest_move_Å": 1.5, "lesser_sites_passed": 5}, {"top_eV": 3.63, "neighbours_at_the_top_Å": "O 1.68, O 1.77, O 1.81, O 1.91, Al 2.17", "next_site_eV": 1.26, "neighbours_there_Å": "O 1.75, O 1.76, O 1.76, O 1.79", "guest_moves_Å": 3.5, "film's_largest_move_Å": 1.2, "lesser_sites_passed": 1}, {"top_eV": 3.31, "neighbours_at_the_top_Å": "O 1.76, O 1.80, O 1.80, O 1.82, La 2.84", "next_site_eV": 0.59, "neighbours_there_Å": "O 1.85, O 1.86, O 1.87, O 1.89, O 1.98", "guest_moves_Å": 5.7, "film's_largest_move_Å": 2.2, "lesser_sites_passed": 10}, {"top_eV": 2.04, "neighbours_at_the_top_Å": "O 1.70, O 1.70, O 1.74", "next_site_eV": 0.9, "neighbours_there_Å": "O 1.75, O 1.77, O 1.80, O 1.80", "guest_moves_Å": 1.8, "film's_largest_move_Å": 1.1, "lesser_sites_passed": 2}], "film's_bonds_changed_at_the_end": {"broken": {"La–O": 23}, "made": {"Al–O": 3, "La–O": 20}}, "lasting_change_in_the_film_eV": 0.02}}, "cell 2": {"search": "17 paths that a learned potential proposed, 325 pulls and 13 bands met 257 sites and 62 converged saddles, in 19,337 force calls, of which the last 4,920 gained little or nothing. It had gone on from a lower site that was found after it first ended.", "barrier_eV": {"r²SCAN": 4.19, "r²SCAN+rVV10": 4.14, "PBEsol": 4.01, "HSE06": 4.32, "DD-PBE0": 4.36}, "r²SCAN": {"lowest_site": {"film's_bonds_changed": {"broken": {"La–O": 20}, "made": {"La–O": 13}}, "neighbours_Å": "O 1.75, O 1.76, O 1.77, O 1.79", "guest's_Bader_charge_e": 2.57, "cell's_moment_μB": 0, "film's_strain_energy_eV": 8.1, "atoms_within_3.6_Å_of_the_guest_xyz": "O -0.88 -1.48 0.33; O 1.73 -0.16 -0.33; O -0.04 1.28 1.23; O -0.43 0.63 -1.62; Al -1.67 1.24 1.85; O -2.68 0.96 0.46; Al 2.74 -0.85 0.89; Al -0.24 -0.46 -2.99; O 1.65 -1.53 2.08; O 0.24 -2.09 -2.55; La 2.23 1.50 -1.97; La -3.23 -1.29 0.62; La 0.43 -3.42 0.90; La -2.56 1.90 -1.63"}, "highest_top": {"distance_from_the_lowest_site_Å": 1.5, "film's_bonds_changed_since_then": {"broken": {"La–O": 9}, "made": {"La–O": 13}}, "neighbours_Å": "O 1.72, O 1.76, O 1.83, O 2.04", "guest's_Bader_charge_e": 2.54, "cell's_moment_μB": 0, "film's_strain_energy_eV": 7.82, "atoms_within_3.6_Å_of_the_guest_xyz": "O -1.13 1.01 -0.82; O 1.05 -1.13 0.83; O 0.63 1.37 1.03; O -0.74 -1.43 -1.25; Al 1.35 0.16 2.10; Al -1.26 -0.01 -2.25; O 2.12 0.20 -1.51; La 1.09 2.31 -1.58; La 1.77 -2.15 -1.42; O 0.35 -0.75 3.21; O 0.04 0.30 -3.35; La -0.36 -2.91 2.03"}, "hops": [{"top_eV": 2.62, "neighbours_at_the_top_Å": "O 1.69, O 1.75, O 1.79, O 1.83", "next_site_eV": 0.47, "neighbours_there_Å": "O 1.73, O 1.74, O 1.79, O 1.80", "guest_moves_Å": 0.3, "film's_largest_move_Å": 3.2, "lesser_sites_passed": 3}, {"top_eV": 4.19, "neighbours_at_the_top_Å": "O 1.72, O 1.76, O 1.83, O 2.04", "next_site_eV": 2.69, "neighbours_there_Å": "O 1.71, O 1.74, O 1.79, O 1.80", "guest_moves_Å": 4.0, "film's_largest_move_Å": 1.8, "lesser_sites_passed": 2}, {"top_eV": 3.48, "neighbours_at_the_top_Å": "O 1.74, O 1.77, O 1.78, O 1.96, O 2.44", "next_site_eV": 2.37, "neighbours_there_Å": "O 1.76, O 1.76, O 1.77, O 1.77", "guest_moves_Å": 1.0, "film's_largest_move_Å": 1.5, "lesser_sites_passed": 3}, {"top_eV": 3.69, "neighbours_at_the_top_Å": "O 1.78, O 1.84, O 1.86, O 1.93, O 1.97", "next_site_eV": 2.73, "neighbours_there_Å": "O 1.75, O 1.75, O 1.75, O 1.83", "guest_moves_Å": 1.3, "film's_largest_move_Å": 1.2}, {"top_eV": 3.46, "neighbours_at_the_top_Å": "O 1.69, O 1.71, O 1.72", "next_site_eV": 1.24, "neighbours_there_Å": "O 1.71, O 1.76, O 1.78, O 1.78", "guest_moves_Å": 1.7, "film's_largest_move_Å": 1.2, "lesser_sites_passed": 1}, {"top_eV": 3.8, "neighbours_at_the_top_Å": "O 1.76, O 1.82, O 1.83, O 1.88", "next_site_eV": 1.34, "neighbours_there_Å": "O 1.74, O 1.76, O 1.78, O 1.78", "guest_moves_Å": 3.7, "film's_largest_move_Å": 1.4, "lesser_sites_passed": 2}], "film's_bonds_changed_at_the_end": {"broken": {"Al–O": 1, "La–O": 17}, "made": {"Al–O": 4, "La–O": 21}}, "lasting_change_in_the_film_eV": -1.15}}}, "doubts": ["Some of these results are doubtful; see the notes after them."], "notes_on_the_results": {"doubts": ["In the single step over the highest top in cell 1, one of the film's atoms moves 2.2 Å, and the guest only 0.3 Å. That may be what frees the guest, or a lower chain may avoid it."]}, "run_times": ["further relaxations at one charge, in r²SCAN at the searches' cutoff, in our DFT code, 2 runs (106 atoms): 1,473 to 1,604 s each on 8 vCPUs (AMD EPYC).", "a stretch of the search for hops, in r²SCAN at the searches' cutoff, in our DFT code, 9 runs (106 atoms): 1,956 to 7,866 s each on 8 vCPUs (AMD EPYC).", "searches for saddles and their ends with a learned potential, and not DFT, 6 runs (106 atoms): 503 to 736 s each on one shared H100.", "saddles from proposed paths, in r²SCAN at the searches' cutoff, in our DFT code, 2 runs (106 atoms): 4,841 to 7,586 s each on 8 vCPUs (AMD EPYC).", "single points in r²SCAN, with the search for lower states, in our DFT code, 9 runs (105 to 106 atoms): 57 to 619 s each on 8 vCPUs (AMD EPYC, AMD EPYC 9755).", "single points in r²SCAN, then r²SCAN+rVV10, then PBEsol, with the search for lower states, in our DFT code, 5 runs (106 atoms): 85 to 134 s each on 8 vCPUs (AMD EPYC, AMD EPYC 9755).", "single points in HSE06, then DD-PBE0, with the search for lower states, in our DFT code, 4 runs (106 atoms): 13 to 19 s each on one H200.", "relaxations of the film with the guest taken out, in r²SCAN at the searches' cutoff, in our DFT code, 3 runs (105 atoms): 436 to 745 s each on 4 vCPUs (AMD EPYC, AMD EPYC 9755, AMD EPYC 9845).", "single point with r²SCAN, then the RPA, in our DFT code, 3 runs (106 atoms): 40 to 43 s each on one H200.", "bands that could complete a lower chain, in r²SCAN at the searches' cutoff, in our DFT code (106 atoms): 41 s on one H100.", "a stretch of the search for hops, in r²SCAN at the searches' cutoff, in our DFT code, 2 runs (106 atoms): 330 to 513 s each on one H100.", "saddles from proposed paths, in r²SCAN at the searches' cutoff, in our DFT code (106 atoms): 244 s on one H100.", "single points in HSE06, then DD-PBE0, with the search for lower states, in our DFT code (106 atoms): 16 s on one H100."]}